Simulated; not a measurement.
{"formula": "(SF3)(BF4)", "space_group": "Pnma", "property": "refractive index and optical absorption", "method": {"name": "r²SCAN+rVV10 by independent particles, moved to HSE06's gap, without excitons, local fields, phonons or spin–orbit coupling", "program": "dft", "known_error": "In our tests on three crystals of molecules or rare-gas atoms the refractive index was 6 to 9% too high, partly because their relaxed cells are denser than the measured ones."}, "notes": ["The onsets rest on HSE06's gap, which is too narrow in such crystals, and leave out excitons, which lower a real edge and so take back much of that error, or reverse it. In our two tests, that gap lay 0.3 and 0.4 eV above the measured edge of absorption.", "Coordinates of k are in the reciprocal axes of the conventional cell.", "The remaining notes are on the crystal's structure and ground state.", "In a crystal of molecules, the gap in r²SCAN+rVV10 was typically 35 to 45% narrower than by G₀W₀ in our tests."], "values": {"refractive_index_at_long_wavelengths": 1.45, "electronic_permittivity": 2.09, "refractive_index_at_589_nm": 1.45, "refractive_index_at_589_nm_by_polarisation": {"along a": 1.41, "along b": 1.47, "along c": 1.48}, "birefringence_at_long_wavelengths": 0.062, "birefringence_at_589_nm": 0.066, "abbe_number": 71, "onset_of_direct_absorption_at_1_per_μm_eV": 7.6, "onset_above_band_gap_eV": 0.02, "onset_of_direct_absorption_at_10_per_μm_eV": 7.64, "direct_absorption_at_589_nm_per_μm": 0, "efficiency_of_an_ideal_solar_cell_0.5_μm_thick_by_direct_absorption_percent": 0.0}, "structure": {"cell": {"a": 9.142, "b": 5.488, "c": 8.836}, "sites": [["B", "4c", 0.0163, 0.25, 0.1674], ["S", "4c", 0.2753, 0.25, 0.6105], ["F", "4c", 0.0733, 0.25, 0.0222], ["F", "4c", 0.2118, 0.25, 0.7701], ["F", "4c", 0.3625, 0.25, 0.3383], ["F", "8d", 0.0648, 0.0418, 0.2459], ["F", "8d", 0.1802, 0.0412, 0.5495]], "relaxed_in": "r²SCAN+rVV10", "starting_structure": "a measured one from the Crystallography Open Database"}, "ground_state": {"method": "r²SCAN+rVV10", "program": "dft", "energy_above_hull_meV_per_atom": 0, "magnetic_order": "none"}, "notes_on_the_results": {"notes": ["Every transition is moved up by 1.54 eV, which makes the least direct gap 7.60 eV, as in HSE06. That is also its band gap, to within 0.02 eV.", "The transition across r²SCAN+rVV10's least direct gap, at the zone-boundary point k = (0, 0.5, 0.5), is forbidden or nearly so: its Kane energy 2|p|²/m is under 0.01 eV. The first transition at that point whose mean Kane energy is 1 eV or more lies 0.13 eV higher. But absorption is strong just above that gap, so the transition across the least direct gap doesn't describe the edge.", "The polarisations' onsets lie close together: their spread, from where one reaches 1 per μm to where all do, is 0.06 eV.", "Up to 15 eV, the mean ε₂, smoothed by 0.1 eV, has 7 peaks, of which the lowest in energy and the most prominent are 2.4 at 8.1 eV, 2.5 at 8.5 eV, 1.0 at 11.0 eV and 1.2 at 13.0 eV.", "The remaining notes are on the crystal's structure and ground state.", "Its volume ends 11% smaller than in the measured structure from which it began. The calculation leaves out thermal and zero-point expansion."]}, "run_times": {"this_property": ["HSE06 single point with band energies (36 atoms, 18 k-points, bands at 7 k-points): 24 s on 16 vCPUs (AMD EPYC).", "r²SCAN+rVV10 single point with independent-particle optics (36 atoms, 54 k-points, 222 bands, k·p interpolation between the k-points): 35 s on 16 vCPUs (AMD EPYC).", "r²SCAN+rVV10 single point with independent-particle optics (36 atoms, 54 k-points, 1 k-point for the optics, 70 empty bands): 20 s on 16 vCPUs (AMD EPYC).", "Together these used 21 vCPU-minutes."]}}